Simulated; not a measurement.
{"formula": "Co2Al2Ge", "space_group": "P-3m1", "property": "orbital make-up of the electronic states", "method": {"name": "r²SCAN, with Löwdin's projections of the states", "program": "our DFT code", "known_error": "In our tests on 61 crystals, our DFT code and VASP agreed within 0.05 eV on a centre and 1 point on a share nine times in ten, but another choice of orbitals often changes a share by 10 to 60% of itself, and typically moves a centre by 0.1 eV, or by 0.3 for an early metal's d and 0.7 for a metal's p."}, "notes": ["Our DFT code projects the states on free atoms' orbitals, made orthogonal by Löwdin's method, and our own script averages over energy, so counts and shares are approximate.", "A shell's centre is the mean energy of the middle 80% of its filled states, over all its element's atoms, and its marks are the means around their 10% and 90% points. Its count includes its share of the bonds, so a formally empty shell has one too.", "Energies are from the Fermi level, and states are counted down to −12 eV, or −17 for Al 3p, Ge 4s and Ge 4p. A shell may have gaps between its marks, so its centre is a mean and needn't be a level. Weight in a distant band can pull a mark far out, and the centre too.", "Densities of states are of both spins, and are converged to about 5%, except beside narrow peaks and in dips. Those at the Fermi level are averaged over about 0.1 eV, so beside a steep edge they take in its tail.", "The rest of the states lies in shells that aren't named, such as most elements' outer s, or in no orbital, as between the atoms. Most metals' empty p shells aren't projected on, so their neighbours' counts and shares take in part of that weight.", "The remaining notes are on the crystal's structure and ground state.", "r²SCAN puts the magnetic metals Cr, Fe and Co too low in energy beside many of their compounds, so one that has been made can seem unstable, most of all where that element is among its competing phases."], "structure": {"cell": {"a": 3.944, "c": 4.907}, "sites": [["Co", "2d", "1/3", "2/3", 0.1412], ["Al", "2d", "1/3", "2/3", 0.6409], ["Ge", "1a", 0, 0, 0]], "relaxed_in": "r²SCAN", "starting_structure": "a calculated one from the Alexandria database"}, "values": {"filled_shells": {"Co 3d": {"electrons_per_atom": 8.1, "centre_eV": -1.69, "lower_mark_eV": -3.9, "upper_mark_eV": -0.5}, "Al 3p": {"electrons_per_atom": 2.2, "centre_eV": -3.75, "lower_mark_eV": -9.0, "upper_mark_eV": -1.0}, "Ge 4s": {"electrons_per_atom": 1.3, "centre_eV": -9.54, "lower_mark_eV": -11.6, "upper_mark_eV": -4.8}, "Ge 4p": {"electrons_per_atom": 2.9, "centre_eV": -4.43, "lower_mark_eV": -7.5, "upper_mark_eV": -1.3}}, "states_at_the_fermi_level_per_eV_per_atom": 0.59, "mean_states_per_eV_per_atom_in_ranges_from_the_fermi_level": {"−1.5 to 0 eV": 1.27, "−0.3 to 0 eV": 0.79, "0 to 0.3 eV": 0.43, "0 to 1.5 eV": 0.28}, "shares_at_the_fermi_level_percent": {"Co 3d": 71, "Al 3p": 14, "Ge 4p": 6, "Ge 4s": 1, "the rest": 8}, "states_at_the_fermi_level_per_eV_per_atom_of_its_element": {"Co 3d": 1.05, "Al 3p": 0.21, "Ge 4s": 0.029, "Ge 4p": 0.19}}, "ground_state": {"method": "r²SCAN", "program": "our DFT code", "energy_above_hull_meV_per_atom": 122, "magnetic_order": "none"}, "notes_on_the_results": {"notes": ["Within 1.5 eV of the Fermi level the density of states, per eV and atom and averaged over about 0.1 eV, is highest (2.21) at −0.95 eV. It stays above half of that from −2.12 to −0.78 eV, which reaches beyond those 1.5 eV. Within 1.5 eV of the Fermi level it is lowest (0.18) at +0.80 eV."]}, "run_times": {"this_property": ["Our DFT code, r²SCAN single point with density of states (5 atoms, 700 k-points, 5,054-point k-mesh for the density of states): 22 s on 4 vCPUs (AMD EPYC)."]}}